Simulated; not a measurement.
{"formula": "NaAlF4", "space_group": "Cmcm", "property": "band gap under pressure", "method": {"name": "r²SCAN, from cells of slightly less and more volume with the shape and atoms relaxed, at 0 K", "program": "dft", "known_error": "In our tests of r²SCAN on nine mostly stiff crystals without moments, the gap's dE/d ln V was on average 1.0 eV from the measured one and its dE/dP 7 meV per GPa, though a soft crystal's error per GPa can be many times that."}, "notes": ["The remaining notes are on the crystal's structure and ground state.", "The gap of a halide in r²SCAN is typically 25 to 35% too narrow, by our tests."], "structure": {"cell": {"a": 3.622, "b": 14.913, "c": 5.251}, "sites": [["Na", "4c", 0, 0.3046, 0.25], ["Al", "4c", 0, 0.0852, 0.25], ["F", "4a", 0, 0, 0], ["F", "4c", 0, 0.581, 0.25], ["F", "8f", 0, 0.1701, 0.487]], "relaxed_in": "r²SCAN", "starting_structure": "a measured one from the Crystallography Open Database"}, "values": {"gap_slope_with_pressure_meV_per_GPa": 63.5, "gap_slope_with_log_volume_eV": -4.48, "least_direct_gap_slope_with_log_volume_eV": -4.48, "hydrostatic_bulk_modulus_GPa": 70.7}, "ground_state": {"method": "r²SCAN", "program": "dft", "energy_above_hull_meV_per_atom": 2, "band_gap_eV": 7.74, "magnetic_order": "none"}, "notes_on_the_results": {"notes": ["With 2% less and more volume (steps of 0.02 in ln V), and the shape and atoms relaxed, the pressure changes by +1.46 and −1.37 GPa, which is a bulk modulus of 70.7 GPa. Each 1% of volume changes a by 0.16%, b by 0.50% and c by 0.34%.", "The r²SCAN gap changes by +87 meV when squeezed and by −92 meV when stretched, so dE/d ln V is −4.48 eV and dE/dP is 63.5 meV per GPa.", "The gap stays direct, so the least direct gap has nearly the same slope."]}, "run_times": {"this_property": ["r²SCAN relaxation in a fixed cell, 8 runs (12 atoms, 288 k-points): from 7 s (2 steps) to 12 s (6 steps) on 16 vCPUs (AMD EPYC), summing to 73 s.", "r²SCAN single point with band energies, 3 runs (12 atoms, 80 k-points, bands at 48 k-points): 9 to 10 s each on 4 vCPUs (AMD EPYC), summing to 29 s.", "Together these used 21 vCPU-minutes."]}}